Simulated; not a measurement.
{"formula": "NbO2", "space_group": "I4_1/a", "property": "an error bar on a formation energy", "method": {"name": "BEEF-vdW's ensemble, starting from the crystal as relaxed in r²SCAN", "program": "VASP 6.6.1", "settings": {"compare": "elements"}, "run_in": "BEEF-vdW", "as_run": ["Energies in BEEF-vdW, by VASP. Each spread is one standard deviation over its ensemble of functionals, with the structures and densities held.", "The crystal was relaxed again in BEEF-vdW, without spin, as its ground state had no moments, and its volume grew by 2.8%."], "by_quantity": ["formation energy: BEEF-vdW, with its ensemble's spread"], "in_general": "The crystal, its elements and competing phases are relaxed in BEEF-vdW, which has an ensemble of variants (Wellendorff et al., 2012). All variants are GGAs with the same dispersion, so their spread misses shared errors. Of our 124 nonmagnetic compounds, 65% had a measured enthalpy within one spread. BEEF-vdW's formation enthalpies averaged 0.18 eV per atom too shallow for insulators, 0.12 for carbides, nitrides and borides, and about right for intermetallics. VASP gives the energies, their parts, forces and stresses, and ASE makes the ensemble's members from the parts. Our own scripts step the structures to their minima, take differences between phases, and work out the members' spread and shares."}, "notes": ["Energies in BEEF-vdW, by VASP. Each spread is one standard deviation over its ensemble of functionals, with the structures and densities held.", "It wasn't set against any competing phase."], "structure": {"origin_choice": 2, "cell": {"a": 13.728, "c": 5.99}, "sites": [["Nb", "16f", 0.114, 0.1244, 0.4737], ["Nb", "16f", 0.1251, 0.3845, 0.2205], ["O", "16f", 0.0127, 0.3743, -0.0101], ["O", "16f", 0.0258, 0.3757, 0.5032], ["O", "16f", 0.125, 0.0238, 0.7486], ["O", "16f", 0.125, 0.0129, 0.2573]], "relaxed_in": "r²SCAN", "starting_structure": "a measured one from the Crystallography Open Database"}, "values": {"formation_energy_in_BEEF-vdW_in_eV_per_atom": -2.527, "spread_of_the_formation_energy_over_BEEF-vdW's_ensemble_in_eV_per_atom": 0.287}, "notes_on_the_results": {"notes": ["The crystal was relaxed again in BEEF-vdW, without spin, as its ground state had no moments, and its volume grew by 2.8%.", "Formation energy: −2.527 eV per atom, with a spread of 0.287, from bcc Nb (space group Im-3m) and O₂ molecules."], "on_the_method": {"uncertainty_of_the_calculation": {"formation energy": "0.29 eV per atom"}}}, "run_times": {"this_calculation": ["VASP, BEEF-vdW single point, 3 runs (48 atoms): from 2.8 min (3×3×3 k-mesh, light settings) to 17 min (96 k-points) on 32 vCPUs, summing to 30 min.", "The learned potential PET-OMat, finite-difference Hessian to precondition DFT's relaxation (48 atoms): 15 s on 4 vCPUs (Intel Xeon).", "VASP, BEEF-vdW relaxation (48 atoms, 24 k-points, 6 steps): 18 min on 32 vCPUs (Intel Xeon).", "VASP, BEEF-vdW single point with its error ensemble (48 atoms, 45 k-points): 11 min on 32 vCPUs (Intel Xeon).", "VASP, BEEF-vdW single point with its error ensemble, 2 runs: 22 s (1 atom, 19×19×19 k-mesh) and 4.4 min (2 atoms, 1 k-point, spin-polarised) on 16 vCPUs (AMD EPYC).", "Together these used 33 vCPU-hours."]}}